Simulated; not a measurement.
{"series": "Re on In's site in different crystals", "what_changes": "the host, in order of its band gap", "about": "These values are gathered from the members' own records, and the series may have further members that aren't given here. A pair of members is compared in the methods that have both. The methods disagree on it if two put it in opposite orders, each by more than any stated margin, and it's otherwise too close to tell if one is within that margin. Signs are counted likewise. A percentage is null where the mean size is within the margin. Agreement between methods doesn't show that they're right.", "quantities": [{"quantity": "the donor level, at which it stops being positive, in eV below the conduction-band bottom", "methods_and_checks": ["Each member is one guest atom in a supercell at one k-point, corrected for the cell's size, and usually by a larger cell in r²SCAN, which in narrow gaps has four. With VASP its structures were searched for in PBEsol and relaxed in r²SCAN, with rVV10 where that is named. The hybrids HSE06 and DD-RSH-CAM, in our DFT code, start mainly from those and from each other's, and r²SCAN's levels are set against HSE06's band edges, so the three aren't independent. Spin–orbit coupling is left out. Where an element has several sites, members may be on different ones. A value that isn't settled is left out, and the members' own records have further doubts. On 104 measured levels r²SCAN was 14% of the gap off on average, which passed our mark. It missed on 3d metals on a site and in Ge. On 105 measured levels HSE06 was 13% of the gap off on average, which passed our mark. It missed on 3d metals on a site, on interstitials and in Ge. On 98 measured levels DD-RSH-CAM was 16% of the gap off on average, which passed our mark. It missed on 3d metals on a site, on interstitials, in Ge, on single acceptors, on interstitial hydrogen and on 3d metals. The tests of the method as it's run here weren't blind: the calculation, and our rules for which values count, were refined after results on those cases had been seen, though nothing was fitted to them. In earlier blind tests against measurement, all three passed our mark on hydrogen and missed it on single donors, and r²SCAN passed it on 3d metals and missed it on single acceptors. A level in the gap is never negative, so the tally of signs says nothing here."], "members": [{"member": "InN (P6_3mc)", "note": "A hydrogen-like model gives it in each method.", "r²SCAN": 0.01, "HSE06": 0.0, "DD-RSH-CAM": 0.0}, {"member": "InSb (F-43m)", "r²SCAN+rVV10": 0.23, "HSE06": 0.33, "DD-RSH-CAM": 0.29}, {"member": "InAs (F-43m)", "r²SCAN+rVV10": 0.03, "HSE06": 0.05, "DD-RSH-CAM": 0.15}, {"member": "In3AlAs4 (P-43m)", "r²SCAN+rVV10": 0.45, "HSE06": 0.5, "DD-RSH-CAM": 0.59}, {"member": "InP (F-43m)", "r²SCAN+rVV10": 0.87, "HSE06": 0.9, "DD-RSH-CAM": 0.89}, {"member": "In2O3 (Ia-3)", "note": "None is counted, though there may be one, in r²SCAN. It isn't settled in HSE06 and DD-RSH-CAM."}, {"member": "InAl3As4 (P-43m)", "r²SCAN": 1.38, "HSE06": 1.46, "DD-RSH-CAM": 1.54}, {"member": "InAlP2 (P-4m2)", "r²SCAN": 1.43, "HSE06": 1.49, "DD-RSH-CAM": 1.53}, {"member": "InAl3P4 (P-43m)", "r²SCAN": 1.45, "HSE06": 1.53, "DD-RSH-CAM": 1.61}, {"member": "InAl7N8 (Cm)", "r²SCAN": 1.24, "HSE06": 1.31, "DD-RSH-CAM": 1.45}], "agreement": {"margin": 0.05, "all methods": {"on_each_member's_sign": {"agree": 7, "disagree": 0, "too_close_to_tell": 2}, "on_each_pair's_order": {"agree": 33, "disagree": 0, "too_close_to_tell": 3}}, "DD-RSH-CAM against HSE06": {"on_each_member's_sign": {"agree": 7, "disagree": 0, "too_close_to_tell": 2}, "on_each_pair's_order": {"agree": 33, "disagree": 0, "too_close_to_tell": 3}, "mean_difference": 0.0533, "mean_absolute_difference_as_percent_of_the_mean_size": 7.7, "mean_absolute_difference_in_changes_between_members_as_percent_of_their_mean_size": 9.4}, "r²SCAN against HSE06": {"on_each_member's_sign": {"agree": 4, "disagree": 0, "too_close_to_tell": 1}, "on_each_pair's_order": {"agree": 8, "disagree": 0, "too_close_to_tell": 2}, "mean_difference": -0.056, "mean_absolute_difference_as_percent_of_the_mean_size": 5.2, "mean_absolute_difference_in_changes_between_members_as_percent_of_their_mean_size": 6.2}, "r²SCAN+rVV10 against HSE06": {"on_each_member's_sign": {"agree": 3, "disagree": 0, "too_close_to_tell": 1}, "on_each_pair's_order": {"agree": 6, "disagree": 0}, "mean_difference": -0.05, "mean_absolute_difference_as_percent_of_the_mean_size": 11.2, "mean_absolute_difference_in_changes_between_members_as_percent_of_their_mean_size": 9.6}}}, {"quantity": "the acceptor level, at which it turns negative, in eV above the valence-band top", "methods_and_checks": ["Each member is one guest atom in a supercell at one k-point, corrected for the cell's size, and usually by a larger cell in r²SCAN, which in narrow gaps has four. With VASP its structures were searched for in PBEsol and relaxed in r²SCAN, with rVV10 where that is named. The hybrids HSE06 and DD-RSH-CAM, in our DFT code, start mainly from those and from each other's, and r²SCAN's levels are set against HSE06's band edges, so the three aren't independent. Spin–orbit coupling is left out. Where an element has several sites, members may be on different ones. A value that isn't settled is left out, and the members' own records have further doubts. On 104 measured levels r²SCAN was 14% of the gap off on average, which passed our mark. It missed on 3d metals on a site and in Ge. On 105 measured levels HSE06 was 13% of the gap off on average, which passed our mark. It missed on 3d metals on a site, on interstitials and in Ge. On 98 measured levels DD-RSH-CAM was 16% of the gap off on average, which passed our mark. It missed on 3d metals on a site, on interstitials, in Ge, on single acceptors, on interstitial hydrogen and on 3d metals. The tests of the method as it's run here weren't blind: the calculation, and our rules for which values count, were refined after results on those cases had been seen, though nothing was fitted to them. In earlier blind tests against measurement, all three passed our mark on hydrogen and missed it on single donors, and r²SCAN passed it on 3d metals and missed it on single acceptors. A level in the gap is never negative, so the tally of signs says nothing here."], "members": [{"member": "InN (P6_3mc)", "note": "None is counted, though there may be one, in each method."}, {"member": "InSb (F-43m)", "note": "None was found in each method."}, {"member": "InAs (F-43m)", "note": "None was found in each method."}, {"member": "In3AlAs4 (P-43m)", "note": "None was found in each method."}, {"member": "InP (F-43m)", "note": "None was found in each method."}, {"member": "In2O3 (Ia-3)", "note": "None is counted, though there may be one, in r²SCAN. It isn't settled in HSE06 and DD-RSH-CAM."}, {"member": "ZnInGaO4 (R3m)", "note": "None is counted, though there may be one, in each method. It has no larger supercell."}, {"member": "InAl3As4 (P-43m)", "r²SCAN": 1.9, "HSE06": 1.84, "DD-RSH-CAM": 1.71}, {"member": "InAlP2 (P-4m2)", "r²SCAN": 1.93, "HSE06": 1.91, "DD-RSH-CAM": 1.98}, {"member": "InAl3P4 (P-43m)", "r²SCAN": 2.2, "HSE06": 2.15, "DD-RSH-CAM": 2.24}, {"member": "InAl7N8 (Cm)", "r²SCAN": 4.12, "HSE06": 4.05, "DD-RSH-CAM": 4.33}], "agreement": {"margin": 0.05, "all methods": {"on_each_member's_sign": {"agree": 4, "disagree": 0}, "on_each_pair's_order": {"agree": 5, "disagree": 0, "too_close_to_tell": 1}}, "HSE06 against r²SCAN": {"on_each_member's_sign": {"agree": 4, "disagree": 0}, "on_each_pair's_order": {"agree": 5, "disagree": 0, "too_close_to_tell": 1}, "mean_difference": -0.05, "mean_absolute_difference_as_percent_of_the_mean_size": 2.0, "mean_absolute_difference_in_changes_between_members_as_percent_of_their_mean_size": 2.3}, "DD-RSH-CAM against r²SCAN": {"on_each_member's_sign": {"agree": 4, "disagree": 0}, "on_each_pair's_order": {"agree": 5, "disagree": 0, "too_close_to_tell": 1}, "mean_difference": 0.0275, "mean_absolute_difference_as_percent_of_the_mean_size": 4.8, "mean_absolute_difference_in_changes_between_members_as_percent_of_their_mean_size": 17.5}}}, {"quantity": "formation energy from the elements at 0 K, with the Fermi level in mid-gap, in eV", "methods_and_checks": ["The guest comes from its element at 0 K, and any atom that it replaces returns to its own, so no compound limits their chemical potentials. The Fermi level is in the middle of HSE06's gap, and each method has its own lowest charge there. The elements have r²SCAN's structures and magnetic orders in each method, but for weak moments and moves worth under 0.05 eV, and any change that r²SCAN found in a larger supercell is added in each. Unless it's noted otherwise, the r²SCAN and rev-vdW-DF2 values are VASP's, shifted by our DFT code's difference from it on single points in r²SCAN. The HSE06 value comes from the same code and supercells as its levels, with no dispersion forces. The rev-vdW-DF2 value comes from single points in VASP on r²SCAN's structures and spins, at each charge within 0.5 eV of the lowest in r²SCAN. HSE06's and rev-vdW-DF2's formation energies haven't been checked against measurements."], "members": [{"member": "InN (P6_3mc)", "note": "HSE06's value rests on elemental Re, and a hybrid is poorly suited to a metal with partly filled d bands. The shift of VASP's values is 0.41 eV downwards.", "r²SCAN": -1.9, "HSE06": -1.59, "rev-vdW-DF2": -1.89}, {"member": "InSb (F-43m)", "note": "HSE06's value rests on elemental Re, and a hybrid is poorly suited to a metal with partly filled d bands.", "r²SCAN+rVV10": 3.6, "HSE06": 3.54, "rev-vdW-DF2": 3.29}, {"member": "InAs (F-43m)", "note": "HSE06's value rests on elemental Re, and a hybrid is poorly suited to a metal with partly filled d bands.", "r²SCAN+rVV10": 3.02, "HSE06": 2.92, "rev-vdW-DF2": 2.67}, {"member": "In3AlAs4 (P-43m)", "note": "HSE06's value rests on elemental Re, and a hybrid is poorly suited to a metal with partly filled d bands.", "r²SCAN+rVV10": 3.26, "HSE06": 3.11, "rev-vdW-DF2": 2.97}, {"member": "InP (F-43m)", "note": "HSE06's value rests on elemental Re, and a hybrid is poorly suited to a metal with partly filled d bands.", "r²SCAN+rVV10": 2.4, "HSE06": 2.33, "rev-vdW-DF2": 2.11}, {"member": "In2O3 (Ia-3)", "note": "The shift of VASP's values is 0.49 eV downwards.", "r²SCAN": -1.26, "rev-vdW-DF2": -1.52}, {"member": "ZnInGaO4 (R3m)", "note": "The charge in mid-gap is +1 in r²SCAN, +2 in rev-vdW-DF2. It has no larger supercell.", "r²SCAN": 0.64, "rev-vdW-DF2": 0.49}, {"member": "InAl3As4 (P-43m)", "note": "HSE06's value rests on elemental Re, and a hybrid is poorly suited to a metal with partly filled d bands.", "r²SCAN": 3.49, "HSE06": 3.36, "rev-vdW-DF2": 3.37}, {"member": "InAlP2 (P-4m2)", "note": "HSE06's value rests on elemental Re, and a hybrid is poorly suited to a metal with partly filled d bands.", "r²SCAN": 2.62, "HSE06": 2.6, "rev-vdW-DF2": 2.45}, {"member": "InAl3P4 (P-43m)", "note": "HSE06's value rests on elemental Re, and a hybrid is poorly suited to a metal with partly filled d bands.", "r²SCAN": 2.69, "HSE06": 2.62, "rev-vdW-DF2": 2.59}, {"member": "InAl7N8 (Cm)", "note": "HSE06's value rests on elemental Re, and a hybrid is poorly suited to a metal with partly filled d bands. The shift of VASP's values is 0.22 eV downwards.", "r²SCAN": 2.21, "HSE06": 2.27, "rev-vdW-DF2": 2.34}], "agreement": {"margin": 0.1, "all methods": {"on_each_member's_sign": {"agree": 11, "disagree": 0}, "on_each_pair's_order": {"agree": 43, "disagree": 0, "too_close_to_tell": 4}}, "HSE06 against rev-vdW-DF2": {"on_each_member's_sign": {"agree": 9, "disagree": 0}, "on_each_pair's_order": {"agree": 32, "disagree": 0, "too_close_to_tell": 4}, "mean_difference": 0.14, "mean_absolute_difference_as_percent_of_the_mean_size": 6.0, "mean_absolute_difference_in_changes_between_members_as_percent_of_their_mean_size": 10.7}, "r²SCAN against rev-vdW-DF2": {"on_each_member's_sign": {"agree": 7, "disagree": 0}, "on_each_pair's_order": {"agree": 20, "disagree": 0, "too_close_to_tell": 1}, "mean_difference": 0.0943, "mean_absolute_difference_as_percent_of_the_mean_size": 6.4, "mean_absolute_difference_in_changes_between_members_as_percent_of_their_mean_size": 6.1}, "r²SCAN+rVV10 against rev-vdW-DF2": {"on_each_member's_sign": {"agree": 4, "disagree": 0}, "on_each_pair's_order": {"agree": 6, "disagree": 0}, "mean_difference": 0.31, "mean_absolute_difference_as_percent_of_the_mean_size": 11.2, "mean_absolute_difference_in_changes_between_members_as_percent_of_their_mean_size": 5.2}}}]}